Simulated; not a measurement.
{"formula": "Rb2KGa3F12", "space_group": "R-3m", "property": "refractive index and optical absorption", "method": {"name": "r²SCAN by independent particles, moved to HSE06's gap, without excitons, local fields, phonons or spin–orbit coupling", "program": "dft", "known_error": "In our tests on 54 crystals with direct gaps over 1.2 eV, it missed the refractive index measured below the gap by 3% on average, while Abbe numbers were about a quarter too high, and absorption near the edge was often only half the measured."}, "notes": ["The onsets rest on HSE06's gap, which is too narrow in such halides, and leave out excitons, which lower a real edge and so take back part of that error. In our tests on five, that gap lay from 1.5 eV under the measured edge of absorption to 0.3 above it.", "The remaining notes are on the crystal's structure and ground state.", "The gap of a halide in r²SCAN is typically 25 to 35% too narrow, by our tests."], "structure": {"cell": {"a": 7.342, "c": 17.722}, "sites": [["Rb", "6c", 0, 0, 0.3836], ["K", "3a", 0, 0, 0], ["Ga", "9d", 0.5, 0, 0.5], ["F", "18h", 0.1275, 0.8725, 0.1518], ["F", "18h", 0.1449, 0.8551, 0.7319]], "relaxed_in": "r²SCAN", "starting_structure": "a calculated one from the Alexandria database"}, "values": {"refractive_index_at_long_wavelengths": 1.42, "electronic_permittivity": 2.01, "refractive_index_at_589_nm": 1.42, "refractive_index_at_589_nm_by_polarisation": {"across c": 1.42, "along c": 1.43}, "birefringence_at_long_wavelengths": 0.013, "birefringence_at_589_nm": 0.013, "abbe_number": 100, "onset_of_direct_absorption_at_1_per_μm_eV": 8.1, "onset_above_band_gap_eV": 0.09, "onset_of_direct_absorption_at_10_per_μm_eV": 9.02, "direct_absorption_at_589_nm_per_μm": 0, "efficiency_of_an_ideal_solar_cell_0.5_μm_thick_by_direct_absorption_percent": 0.0}, "ground_state": {"method": "r²SCAN", "program": "dft", "energy_above_hull_meV_per_atom": 5, "magnetic_order": "none"}, "notes_on_the_results": {"notes": ["Every transition is moved up by 1.44 eV, which makes the least direct gap 8.04 eV, as in HSE06. The band gap in HSE06 is 8.00 eV, and without phonons nothing is absorbed between the two.", "The transition across r²SCAN's least direct gap, at Γ, is allowed: its Kane energy 2|p|²/m is 2.15 eV, as a mean over polarisations (3.2 across c and 0.00 along c). That is summed over the 4 transitions within about 0.03 eV of the lowest.", "Some polarisation reaches 1 per μm at 8.08 eV, and at 8.62 eV all of them do, a spread of 0.54 eV. By axis, it is first reached at 8.08 eV across c and 8.62 eV along c.", "Up to 15 eV, the mean ε₂, smoothed by 0.1 eV, has 5 peaks, of which the lowest in energy and the most prominent are 0.93 at 10.5 eV, 0.90 at 11.4 eV, 1.1 at 12.5 eV and 1.4 at 14.4 eV."]}, "run_times": {"this_property": ["HSE06 single point with band energies (18 atoms, 3×3×3 k-mesh, bands at 4 k-points): 19 s on 16 vCPUs (AMD EPYC).", "r²SCAN single point with independent-particle optics (18 atoms, 4×4×4 k-mesh, 141 bands, k·p interpolation between the k-points): 43 s on 4 vCPUs (AMD EPYC).", "r²SCAN single point with independent-particle optics (18 atoms, 4×4×4 k-mesh, 1 k-point for the optics, 43 empty bands): 16 s on 4 vCPUs (Intel Xeon).", "Together these used 9.0 vCPU-minutes."]}}